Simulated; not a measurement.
{"formula": "Sr2GaAlSe5", "space_group": "Cmc2_1", "property": "point defect", "of": {"defect": "Ga vacancy"}, "method": {"name": "HSE06 supercell at one k-point, with the atoms held where r²SCAN+rVV10 left them after a search in PBEsol, and corrected for its size", "program": "VASP 6.6.1, with our DFT code for the band gap and the permittivities, and pydefect 0.10.1 for the correction", "known_error": "This sort of defect wasn't checked systematically, but donors' levels deeper than 0.1 eV were 0.3 eV from measured ones on average, and anion vacancies' 0.5 eV; it binds localised holes less deeply than our study in r²SCAN, by up to 2 eV in the widest gaps."}, "notes": ["Charges from +3 to −3 were calculated, in a supercell of 54 atoms whose images lie 11.0 Å apart. There, at one mean-value k-point, away from Γ, VASP relaxed 46 defect structures with PBEsol, and then, with r²SCAN+rVV10, the best at each charge that the defect held. A relaxation stops, often at its first step in the second functional, once it is predicted to gain under 4 meV more in the first or 8 meV in the second, and that gain is counted. One that runs out of steps may have up to 50 meV left. The size correction (after Kumagai and Oba) uses a static permittivity of 12.5 to 16.3 by axis.", "Only the nearest neighbours are listed, so longer bonds may be left out.", "The remaining notes are on the crystal's structure and ground state.", "The gap in r²SCAN+rVV10 is typically 20 to 30% too narrow, by our tests."], "caution": "Some of these results are doubtful; see the notes after them.", "structure": {"cell": {"a": 3.889, "b": 18.713, "c": 12.404}, "sites": [["Sr", "4a", 0, 0.1156, 0], ["Sr", "4a", 0, 0.1231, 0.3794], ["Ga", "4a", 0, 0.4371, 0.2329], ["Al", "4a", 0, 0.2265, 0.6575], ["Se", "4a", 0, 0.0429, 0.6222], ["Se", "4a", 0, 0.2835, 0.0216], ["Se", "4a", 0, 0.3114, 0.2926], ["Se", "4a", 0, 0.3525, 0.687], ["Se", "4a", 0, 0.4956, 0.4007]], "relaxed_in": "r²SCAN+rVV10", "starting_structure": "a calculated one from the Alexandria database"}, "values": {"host_band_gap_eV": 2.27, "stable_charges": [3, 1, -1, -3], "further_charges_may_be_stable": true, "transition_levels": [{"charges": "+3/+1", "above_valence_band_eV": null, "below_conduction_band_eV": null}, {"charges": "+1/-1", "above_valence_band_eV": null, "below_conduction_band_eV": null}, {"charges": "-1/-3", "above_valence_band_eV": null, "below_conduction_band_eV": null}]}, "ground_state": {"method": "r²SCAN+rVV10", "program": "our DFT code", "energy_above_hull_meV_per_atom": 67, "magnetic_order": "none"}, "notes_on_the_results": {"notes": ["VASP then ran HSE06 on seven of the defect's structures and on the perfect cell, with the atoms held. Those are the states that were stable in r²SCAN or might become so. The valence-band top is the perfect cell's highest level, moved by r²SCAN's step from its k-point to the true top, and the gap of 2.3 eV is HSE06's by our DFT code.", "A hybrid can put a charge's structures and spins in another order than r²SCAN+rVV10 does, and tends to favour bonds between anions. So any other one that r²SCAN+rVV10 had relaxed was to be repeated too, if by r²SCAN+rVV10's differences of energy it would come within 0.2 eV of being stable in HSE06, within 0.5 eV at a charge that HSE06 hadn't yet run, or within 0.8 eV where it has more such bonds than r²SCAN+rVV10's choice. That added two runs, at a charge of +2 and +1, but none of them changes the stable states. Two further states at a charge of +2 were left out, since r²SCAN+rVV10 holds their carriers only loosely. One of them may be stable all the same.", "As the Fermi level rises through the gap, the defect's charge goes from +3 to +1, then −1, then −3.", "At a charge of −3, its 4 nearest Se (at first 2.35 to 2.46 Å away) move by up to 0.4 Å outwards and 0.2 Å inwards. At a charge of −1, one Se atom nearby moves 1.0 Å towards the site, and then has 1 Se at 2.43 Å and 1 Ga at 2.49 Å, while one other Se atom moves 0.6 Å towards the site. At a charge of +1, one Se atom nearby moves 1.6 Å towards the site, and then has 2 Se at 2.37 to 2.41 Å. At a charge of +3, one Se atom nearby moves 2.3 Å, into the empty site, and then has 2 Se at 2.38 Å, and 5 atoms have between them formed 3 Se–Se bonds of 2.38 to 2.51 Å.", "At a charge of +3 at least one starting structure didn't settle, or rearranged the whole cell, and is left out. At a charge of −1 or above, the vacancy's holes can bond the anions around it in many ways. So further starting structures brought those anions together, or moved one towards the empty site. The most promising new structures, if any, were also relaxed in r²SCAN+rVV10, and count where it finds them clearly lower. A still lower one isn't ruled out.", "Separate calculations, on this crystal or similar ones, suggest that, at a charge of +1, 0 or −3, the vacancy may have a lower structure than this search found, in which an atom of another element has left its own site for the empty one. So the values that this is estimated to change most aren't given, and others may be off by some tenths of an eV. The other values and notes are for the structures that were found, which may persist behind a barrier that wasn't calculated."]}, "run_times": {"this_property": ["Our DFT code, r²SCAN single point, 2 runs (18 atoms): 13 s (20 k-points) and 39 s (80 k-points) on 4 vCPUs (AMD EPYC).", "Our DFT code, r²SCAN single point with band energies (18 atoms, 20 k-points, bands at 48 k-points): 17 s on 16 vCPUs (AMD EPYC).", "Our DFT code, r²SCAN single point with band energies, 2 runs (18 atoms): 20 s (20 k-points, bands at 8 k-points) and 31 s (81 k-points, bands at 4 k-points) on 4 vCPUs (AMD EPYC).", "Our DFT code, HSE06 single point with band energies (18 atoms, 20 k-points, bands at 1 k-point): 3.3 min on 16 vCPUs (AMD EPYC).", "Our DFT code, r²SCAN DFPT Γ-point phonons, permittivity and Born charges with their ground state (18 atoms, 40 k-points, further k-points of its own for the field's response): 2.8 min on 16 vCPUs (AMD EPYC).", "pydefect, finite-size charge corrections, 64 runs: 2 to 6 s each on 4 vCPUs, summing to 2.7 min.", "Its runs, timed or not, include those on the perfect crystal, and the semilocal search for the defect's structures."]}}